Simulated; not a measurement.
{"material": "amorphous SiO₂/largely crystalline HfO₂ with an oxide layer of 50% Ba and 50% Mg", "family": "dipole layers between amorphous silica and largely crystalline hafnia", "design": {"dopant": "Ba", "codopant": "Mg", "share": 50}, "added_cations_1e14_per_cm2": {"Ba": 3.63, "Mg": 3.63}, "method": "Learned potentials made this structure. NEP89 quenched the two films, and PET-MAD relaxed them, and then, with every mass set to 25 u, melted the middle of the stack at 5000 K, held it at 3200 K for 4.5 ps, cooled it to 1400 K in 9 ps and then to 100 K, and relaxed it. r²SCAN at 500 eV (PAW, Γ point, dipole correction) then relaxed it for up to 12 steps, towards 0.12 eV/Å. Atoms tagged 0 stayed where the potentials put them, and those tagged 2 moved as one body. The undoped stacks' and crystalline oxides' values were calculated beforehand in the DFT code, with the same PAW files. A threshold shift is the vacuum step of a blank, which is the same stack with a layer of HfO₂, less this stack's.", "check_against_measurements": "This method missed its check: for six elements, differences between mean shifts were 0.32 V off, where 0.25 was allowed and predicting no change gives 0.44. That supports a large change's direction, and not its size. The other quantities are unchecked. No measured shift was compared for Ba.", "limits": "There is no silicon channel, gate metal or fixed charge, and the layer was put at the interface by hand. The potentials have no explicit long-range electrostatics. PET-MAD's energies favour large dipoles more than r²SCAN's do, so it probably exaggerates differences between layers. The slab's free faces can set its gap. The melt's height is fixed by an assumed volume for each oxide, which the added thickness mostly repeats.", "note": "This is one small glass. Its step scatters from glass to glass by 0.6 to 1.2 V, depending on the layer, so only the mean of many is a prediction. A state's shares are as the DFT code divides it among the atoms, and another division would give other shares.", "zero_of_the_shifts": "The blank only adds HfO₂ to HfO₂, which should shift nothing, yet its vacuum step lies 0.26 ± 0.05 V from that of the stack with no layer, for an unknown cause. So the zero of these shifts is unsure by about that much, and those from the blank were mostly more negative than the measured ones.", "threshold_shift_of_all_cells_V": {"mean": -0.983, "standard_error": 0.074, "cells": 128, "mean_from_the_stack_with_no_layer": -0.718}, "r2SCAN": {"vacuum_step_hafnia_less_silica_eV": -0.756, "slab_gap_eV": 4.5, "highest_filled_state_shares": {"Si": 0.0, "O": 0.95, "Hf": 0.04, "Ba": 0.01, "Mg": 0.0}, "lowest_empty_state_shares": {"Si": 0.01, "O": 0.42, "Hf": 0.55, "Ba": 0.01, "Mg": 0.01}, "threshold_shift_V": 0.135, "largest_force_left_eV_per_angstrom": 0.041, "dopants": {"Ba": {"effective_coordination_number": 4.91, "oxygen_bond_angstrom": 2.674, "share_of_its_oxygens_on_Si": 0.5, "share_of_its_oxygens_on_Hf": 0.55}, "Mg": {"effective_coordination_number": 4.57, "oxygen_bond_angstrom": 2.026, "share_of_its_oxygens_on_Si": 0.47, "share_of_its_oxygens_on_Hf": 0.74}}, "Si_O_Si_bridges": 41, "oxygens_on_one_Si": 13, "O_O_bonds": 0}, "structure_from_the_learned_potentials": {"cell_angstrom": [10.5, 10.5, 29.0], "elements": "Si O O Si Si O O O O Si O O O Si O Si O Si O O O O Si O Si Si Si Si O O Si O O O Si Si Si Si O O O O Si O O O Si O O O O O O O O Si O O O O O O O O O Si O Si O Si O Si O O O Hf O O Hf O Hf Hf Hf O O Hf Hf O Hf O O O Hf O Hf O O O O O Hf Hf O O Hf O Hf O O O O O O Hf Hf O O Hf O O O O O Hf O Hf O O O Hf O Hf O O O Hf Hf O O Hf O O O O O O Ba O O O Mg O Mg Ba Mg Ba Mg O O Ba", "tags": "0111101011101010110111000111001100110100100001010011111111011110001000012122112121212112222112111121222122111121111221221211222222122112121121211111111111111111", "positions_angstrom": [[6.169, 8.598, 8.497], [1.645, 9.509, 12.088], [9.89, 3.199, 9.695], [0.342, 8.585, 11.66], [0.934, 5.461, 15.899], [3.147, 6.063, 6.738], [2.094, 4.844, 10.959], [7.966, 6.501, 5.994], [5.576, 8.081, 9.929], [8.957, 9.242, 14.245], [0.335, 5.374, 14.299], [3.481, 0.656, 8.157], [5.246, 4.034, 10.399], [1.668, 5.991, 7.428], [7.78, 10.359, 14.128], [1.436, 3.488, 6.128], [3.758, 7.716, 12.216], [2.97, 8.996, 12.98], [7.749, 8.847, 8.688], [1.57, 3.396, 13.252], [5.055, 1.348, 10.174], [1.134, 7.154, 11.578], [9.06, 3.06, 6.474], [9.16, 4.525, 7.119], [2.323, 1.757, 8.345], [9.387, 4.344, 10.676], [6.414, 4.445, 11.477], [1.258, 6.107, 10.355], [2.502, 4.258, 5.115], [5.231, 5.897, 5.338], [8.816, 7.864, 9.453], [7.78, 4.591, 10.617], [0.892, 1.212, 8.867], [1.892, 6.64, 8.908], [6.453, 7.69, 11.262], [0.032, 3.839, 13.631], [6.396, 6.218, 6.482], [4.468, 6.482, 12.984], [6.425, 4.864, 7.419], [9.197, 1.808, 7.508], [8.325, 7.863, 14.924], [5.918, 7.503, 7.337], [6.14, 3.351, 6.842], [2.119, 2.193, 6.793], [5.834, 2.175, 7.911], [3.081, 2.876, 9.276], [3.899, 4.96, 5.765], [6.402, 8.765, 12.409], [10.445, 3.09, 5.534], [4.702, 3.563, 6.093], [3.643, 5.091, 13.023], [3.976, 10.198, 13.356], [10.23, 5.625, 10.204], [0.135, 3.486, 18.232], [6.54, 3.44, 12.677], [4.234, 2.77, 10.407], [5.858, 6.133, 11.927], [8.998, 0.805, 9.947], [7.493, 2.953, 5.959], [3.503, 2.754, 11.845], [7.926, 7.278, 10.713], [10.091, 8.608, 10.179], [2.46, 8.3, 14.361], [9.209, 6.753, 8.325], [0.376, 6.528, 6.507], [5.028, 0.92, 8.576], [9.664, 8.802, 12.776], [9.854, 1.72, 8.99], [5.696, 10.062, 8.076], [9.309, 6.097, 6.877], [1.32, 4.409, 7.488], [2.657, 4.076, 12.256], [7.364, 10.158, 22.067], [5.844, 6.302, 19.806], [2.11, 2.422, 23.832], [5.615, 3.794, 22.357], [7.285, 5.418, 15.289], [6.984, 8.862, 17.895], [3.866, 6.378, 23.46], [9.064, 3.721, 20.229], [2.114, 3.792, 22.36], [5.377, 4.812, 18.495], [9.114, 9.044, 22.36], [7.344, 3.905, 18.211], [5.617, 5.232, 23.883], [7.402, 2.442, 19.687], [0.229, 7.638, 19.738], [7.363, 7.632, 21.876], [0.366, 6.379, 23.46], [0.361, 7.631, 21.875], [9.114, 7.674, 23.833], [6.718, 1.14, 18.332], [2.324, 9.854, 18.444], [5.616, 10.482, 23.883], [3.723, 7.727, 16.022], [1.108, 0.862, 18.741], [0.585, 8.657, 18.008], [5.591, 3.424, 20.18], [2.111, 7.672, 23.835], [3.941, 3.456, 18.05], [2.113, 9.043, 22.361], [7.366, 6.379, 23.459], [3.859, 7.631, 21.876], [4.876, 6.841, 14.466], [0.364, 1.13, 23.458], [0.364, 10.157, 22.069], [0.181, 2.262, 19.793], [2.088, 3.3, 20.137], [2.619, 9.726, 16.453], [7.724, 6.478, 17.865], [0.36, 2.381, 21.873], [1.813, 6.79, 16.199], [9.007, 1.219, 19.749], [9.202, 5.05, 18.502], [7.389, 7.726, 19.61], [9.114, 10.482, 23.883], [3.858, 2.381, 21.874], [6.738, 7.063, 16.225], [0.366, 4.908, 22.07], [2.115, 10.481, 23.884], [1.863, 4.228, 16.322], [5.612, 2.424, 23.829], [0.761, 5.88, 18.938], [4.141, 7.478, 19.837], [2.117, 5.231, 23.885], [3.865, 1.13, 23.458], [9.111, 2.424, 23.829], [3.864, 4.907, 22.07], [5.612, 7.673, 23.831], [9.114, 3.795, 22.357], [3.96, 8.424, 18.061], [7.365, 1.13, 23.456], [3.864, 10.157, 22.07], [3.956, 0.554, 18.756], [9.96, 5.621, 16.583], [5.614, 9.045, 22.359], [2.104, 4.4, 18.406], [7.36, 2.383, 21.873], [5.653, 8.818, 20.266], [5.464, 10.3, 17.539], [9.115, 5.232, 23.883], [9.097, 8.882, 20.14], [7.365, 4.91, 22.067], [2.182, 8.599, 20.164], [5.455, 8.784, 15.872], [5.36, 0.855, 15.835], [9.119, 10.359, 17.64], [9.738, 2.943, 14.632], [3.462, 5.728, 19.146], [5.012, 6.199, 16.956], [9.013, 6.032, 14.866], [9.035, 6.424, 19.939], [1.045, 8.646, 15.877], [2.943, 1.543, 15.196], [3.911, 2.285, 19.787], [7.23, 2.866, 15.24], [5.782, 9.819, 14.207], [10.142, 9.722, 15.22], [9.729, 4.092, 12.246], [7.39, 0.764, 11.63]]}, "structure_after_r2SCAN": {"cell_angstrom": [10.5, 10.5, 29.0], "elements": "Si O O Si Si O O O O Si O O O Si O Si O Si O O O O Si O Si Si Si Si O O Si O O O Si Si Si Si O O O O Si O O O Si O O O O O O O O Si O O O O O O O O O Si O Si O Si O Si O O O Hf O O Hf O Hf Hf Hf O O Hf Hf O Hf O O O Hf O Hf O O O O O Hf Hf O O Hf O Hf O O O O O O Hf Hf O O Hf O O O O O Hf O Hf O O O Hf O Hf O O O Hf Hf O O Hf O O O O O O Ba O O O Mg O Mg Ba Mg Ba Mg O O Ba", "tags": "0111101011101010110111000111001100110100100001010011111111011110001000012122112121212112222112111121222122111121111221221211222222122112121121211111111111111111", "positions_angstrom": [[6.169, 8.598, 8.497], [1.72, 9.558, 11.867], [9.873, 3.211, 9.636], [0.389, 8.651, 11.533], [1.001, 5.484, 15.696], [3.147, 6.063, 6.738], [2.084, 4.843, 10.924], [7.966, 6.501, 5.994], [5.597, 8.058, 9.914], [9.04, 9.342, 14.106], [0.387, 5.372, 14.104], [3.481, 0.656, 8.157], [5.238, 4.066, 10.32], [1.668, 5.991, 7.428], [7.845, 10.438, 14.026], [1.436, 3.488, 6.128], [3.778, 7.718, 12.03], [3.015, 9.024, 12.787], [7.749, 8.847, 8.688], [1.564, 3.342, 13.162], [5.06, 1.362, 10.163], [1.113, 7.18, 11.552], [9.06, 3.06, 6.474], [9.16, 4.525, 7.119], [2.323, 1.757, 8.345], [9.374, 4.345, 10.628], [6.406, 4.468, 11.402], [1.252, 6.116, 10.35], [2.502, 4.258, 5.115], [5.231, 5.897, 5.338], [8.836, 7.884, 9.43], [7.774, 4.614, 10.546], [0.892, 1.212, 8.867], [1.892, 6.64, 8.908], [6.498, 7.702, 11.236], [0.035, 3.806, 13.549], [6.396, 6.218, 6.482], [4.459, 6.504, 12.846], [6.425, 4.864, 7.419], [9.197, 1.808, 7.508], [8.45, 7.955, 14.793], [5.918, 7.503, 7.337], [6.14, 3.351, 6.842], [2.119, 2.193, 6.793], [5.834, 2.175, 7.911], [3.082, 2.881, 9.26], [3.899, 4.96, 5.765], [6.446, 8.78, 12.37], [10.445, 3.09, 5.534], [4.702, 3.563, 6.093], [3.622, 5.124, 12.964], [4.028, 10.211, 13.17], [10.227, 5.628, 10.201], [0.228, 3.503, 17.988], [6.508, 3.443, 12.588], [4.249, 2.788, 10.379], [5.873, 6.137, 11.843], [9.018, 0.787, 9.939], [7.493, 2.953, 5.959], [3.545, 2.777, 11.825], [7.981, 7.299, 10.711], [10.149, 8.628, 10.055], [2.474, 8.328, 14.148], [9.209, 6.753, 8.325], [0.376, 6.528, 6.507], [5.028, 0.92, 8.576], [9.709, 8.934, 12.62], [9.854, 1.72, 8.99], [5.696, 10.062, 8.076], [9.309, 6.097, 6.877], [1.32, 4.409, 7.488], [2.654, 4.077, 12.215], [7.458, 10.165, 21.825], [5.923, 6.318, 19.612], [2.204, 2.43, 23.59], [5.708, 3.801, 22.115], [7.35, 5.502, 15.03], [7.083, 8.854, 17.662], [3.96, 6.385, 23.218], [9.152, 3.738, 19.985], [2.208, 3.8, 22.117], [5.487, 4.855, 18.268], [9.207, 9.051, 22.118], [7.447, 3.877, 17.948], [5.71, 5.24, 23.641], [7.496, 2.447, 19.458], [0.318, 7.647, 19.504], [7.456, 7.639, 21.634], [0.46, 6.386, 23.218], [0.455, 7.638, 21.633], [9.208, 7.681, 23.591], [6.8, 1.138, 18.119], [2.39, 9.868, 18.225], [5.709, 10.49, 23.64], [3.771, 7.771, 15.832], [1.18, 0.886, 18.473], [0.664, 8.666, 17.777], [5.69, 3.447, 19.938], [2.205, 7.68, 23.593], [4.055, 3.496, 17.792], [2.207, 9.05, 22.119], [7.459, 6.386, 23.217], [3.952, 7.638, 21.634], [4.912, 6.892, 14.301], [0.458, 1.137, 23.215], [0.458, 10.164, 21.827], [0.278, 2.282, 19.547], [2.186, 3.308, 19.89], [2.689, 9.72, 16.239], [7.735, 6.428, 17.666], [0.454, 2.388, 21.631], [1.89, 6.802, 15.994], [9.103, 1.243, 19.518], [9.286, 5.055, 18.27], [7.475, 7.727, 19.384], [9.208, 10.489, 23.641], [3.951, 2.388, 21.632], [6.803, 7.114, 16.028], [0.459, 4.915, 21.828], [2.208, 10.489, 23.642], [1.923, 4.242, 16.095], [5.705, 2.431, 23.586], [0.859, 5.892, 18.708], [4.228, 7.493, 19.613], [2.21, 5.238, 23.643], [3.958, 1.137, 23.216], [9.205, 2.431, 23.587], [3.958, 4.914, 21.828], [5.705, 7.681, 23.589], [9.208, 3.802, 22.115], [4.044, 8.466, 17.856], [7.458, 1.138, 23.214], [3.957, 10.164, 21.828], [4.015, 0.583, 18.517], [10.029, 5.678, 16.373], [5.707, 9.052, 22.117], [2.208, 4.424, 18.176], [7.453, 2.39, 21.631], [5.745, 8.839, 20.016], [5.538, 10.302, 17.348], [9.209, 5.24, 23.641], [9.183, 8.889, 19.9], [7.459, 4.917, 21.825], [2.267, 8.617, 19.933], [5.516, 8.812, 15.69], [5.408, 0.869, 15.646], [9.196, 10.377, 17.433], [9.746, 2.954, 14.586], [3.56, 5.741, 18.927], [5.084, 6.247, 16.762], [9.083, 6.106, 14.653], [9.13, 6.436, 19.691], [1.096, 8.665, 15.674], [3.002, 1.544, 15.03], [4.011, 2.318, 19.537], [7.224, 2.927, 15.198], [5.825, 9.88, 14.071], [10.256, 9.836, 15.032], [9.691, 4.009, 12.18], [7.417, 0.861, 11.62]]}, "run_times": ["melt and quench of 2 cells with the learned potential PET-MAD, 64 runs (160 atoms): 2,010 to 4,848 s each on 4 vCPUs (AMD EPYC, Intel Xeon).", "r²SCAN relaxation, 128 runs (160 atoms): 110 to 1,041 s each on 16 vCPUs (AMD EPYC, Intel Xeon).", "HSE06 single point, 4 runs (160 atoms): 398 to 559 s each on 16 vCPUs (AMD EPYC)."]}